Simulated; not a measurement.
{"formula": "RbCuPuS3", "space_group": "Cmcm", "property": "magnetic ground state among collinear orders", "method": {"name": "r²SCAN+rVV10", "program": "dft", "known_error": "On compounds of Ce, Yb and the actinides in our tests, it told rightly whether a magnet has a net moment or is an antiferromagnet in 29 of 41, and gave moments to 30 of 43 that have no magnetic order."}, "notes": ["The moments are spins alone, and a site's is that within a sphere whose radius is about 0.4 of its atom's shortest bond.", "A label such as S1 counts that element's sites, in the structure's order.", "The values with spin–orbit coupling rest on a further run, with no atom moved and the spins started along c. All the others leave it out. A small change in an actinide's spin doesn't show that the coupling matters little.", "A partly filled 5f shell has several states in r²SCAN, and a calculation can end in one that is up to 0.1 eV per atom above the lowest, with another gap and another ranking of the magnetic orders.", "The moments on plutonium are the spins alone, without the orbital moment, which opposes the spin and is usually as large or larger. The real moments on plutonium, and their order, may be quite different, or they may vanish. With five 5f electrons plutonium's real moment is about 1 μB at most, and with six it is zero, so a larger spin here doesn't mean a larger real moment.", "r²SCAN puts the filled 5f levels of plutonium too high and the empty ones too low, so the real gap may be much wider than r²SCAN's."], "caution": "Some of these results are doubtful; see the notes after them.", "values": {"magnetic_order": "ferromagnetic", "kind_of_order_is_decided_in_this_method": false, "net_moment_μB_per_formula_unit": 4.0, "magnetisation_T": 0.32, "site_moments_μB": {"Cu": -0.11, "Pu": 4.1, "S1": -0.08, "S2": -0.08}, "with_spin_orbit": {"sizes_of_spin_moments_μB": {"Pu": 3.89}, "net_spin_moment_μB_per_formula_unit": 3.86}, "without_it_on_the_same_k_points": {"sizes_of_spin_moments_μB": {"Pu": 4.1}, "net_spin_moment_μB_per_formula_unit": 4.0}, "list_of_orders": [{"order": "spins opposed in none of the Pu–Pu pairs at 3.99 Å, none at 5.14 Å and all at 7.39 Å", "energy_meV_per_magnetic_atom": -0.1}, {"order": "parallel spins", "energy_meV_per_magnetic_atom": 0}, {"order": "spins opposed in half of the Pu–Pu pairs at 3.99 Å, none at 5.14 Å and 3/4 at 7.39 Å", "energy_meV_per_magnetic_atom": 8.9}, {"order": "spins opposed in none of the Pu–Pu pairs at 3.99 Å, half at 5.14 Å and all at 7.39 Å", "energy_meV_per_magnetic_atom": 14.7}, {"order": "spins opposed in none of the Pu–Pu pairs at 3.99 Å, all at 5.14 Å and all at 7.39 Å", "energy_meV_per_magnetic_atom": 27}]}, "structure": {"cell": {"a": 3.985, "b": 14.242, "c": 10.271}, "sites": [["Rb", "4c", 0, 0.2587, 0.25], ["Cu", "4c", 0, 0.5359, 0.25], ["Pu", "4a", 0, 0, 0], ["S", "4c", 0, 0.9439, 0.25], ["S", "8f", 0, 0.3801, 0.5605]], "relaxed_in": "r²SCAN+rVV10", "starting_structure": "a calculated one from the Alexandria database"}, "ground_state": {"method": "r²SCAN+rVV10", "program": "dft", "energy_above_hull_meV_per_atom": 0}, "notes_on_the_results": {"notes": ["By their coarse meshes of k-points, the list's energies can be several meV off.", "The magnetic order is undecided, since the lowest states are too close to rank with confidence. One of them has opposed spins and no net moment, and the values are for another. The pairs that S bridges at over 140° are Pu–S–Pu at 5.14 Å (145°).", "This is the lowest state found from ten collinear starts. The list's distances and energies, per Pu, are from rougher runs with fewer k-points, on the structure relaxed from parallel spins. With the full k-points, and relaxed only where that promised a gain, the best other state lies within 0.1 meV per Pu of it. The list leaves out further states, from +14.7 up."]}}